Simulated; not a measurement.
{"formula": "MgGa2O4", "space_group": "P4_122", "property": "point defect", "of": {"defect": "O vacancy", "site": ["O", "8d", 0.0106, 0.2579, 0.751]}, "method": {"name": "HSE06 supercell at one k-point, with the atoms held where r²SCAN left them after a search in PBEsol, and corrected for its size", "program": "VASP 6.6.1, with our DFT code for the band gap and the permittivities, and pydefect 0.10.1 for the correction", "known_error": "Seven anion vacancies' levels were 0.5 eV from measured ones on average."}, "notes": ["The remaining notes are on the crystal's structure and ground state.", "The gap in r²SCAN is typically 20 to 30% too narrow, by our tests."], "caution": "Some of these results are doubtful; see the notes after them.", "structure": {"cell": {"a": 5.849, "c": 8.264}, "sites": [["Mg", "4a", 0, 0.2448, 0], ["Ga", "4b", 0.5, 0.2427, 0], ["Ga", "4c", 0.2533, 0.2533, 0.375], ["O", "8d", 0.0106, 0.2579, 0.751], ["O", "8d", 0.258, 0.4865, 0.9899]], "relaxed_in": "r²SCAN", "starting_structure": "a calculated one from the Open Quantum Materials Database"}, "values": {"host_band_gap_eV": 4.76, "stable_charges": [2, 0], "further_charges_may_be_stable": true, "transition_levels": [{"charges": "+2/0", "above_valence_band_eV": 2.95, "below_conduction_band_eV": 1.81}]}, "ground_state": {"method": "r²SCAN", "program": "our DFT code", "energy_above_hull_meV_per_atom": 0, "magnetic_order": "none"}, "notes_on_the_results": {"notes": ["Charges from +2 to 0 were calculated, in a supercell of 112 atoms whose images lie 11.7 Å apart. There, at one mean-value k-point, away from Γ, VASP relaxed seven defect structures with PBEsol, and then, with r²SCAN, the best at each charge that the defect held. A relaxation stops, often at its first step in the second functional, once it is predicted to gain under 4 meV more in the first or 8 meV in the second, and that gain is counted. One that runs out of steps may have up to 50 meV left. The size correction (after Kumagai and Oba) uses a static permittivity of 9.5 to 9.6 by axis. Of two sites it is on the one that is lowest at a charge of +2, by 0.16 eV in PBEsol. Its other charges were started only there, and on another site its levels may differ.", "VASP then ran HSE06 on three of the defect's structures and on the perfect cell, with the atoms held. Those are the states that were stable in r²SCAN or might become so, and the hybrid hasn't tested any other charge. The valence-band top is the perfect cell's highest level, moved by r²SCAN's step from its k-point to the true top, and the gap of 4.8 eV is HSE06's by our DFT code.", "As the Fermi level rises through the gap, the defect's charge goes from +2 to 0. (+2/0) lies 2.95 eV above the valence-band top and 1.81 eV below the conduction-band bottom. It takes more than one electron at once, but there the charge +1 lies 0.01 eV higher, so near that a negative U isn't shown. No negative state was found to be stable in the gap.", "Counting from the valence-band top, the study from r²SCAN's energies, in the same gap, has (+2/+1) at 2.81 eV; (+1/0) at 2.89 eV.", "At a charge of +2, its 2 nearest Ga (at first 1.86 to 1.96 Å away) move by 0.3 to 0.8 Å outwards, and its 2 nearest Mg (at first 2.05 Å away) move about 0.2 Å outwards. At a charge of 0, its 2 nearest Ga (at first 1.86 to 1.96 Å away) move by up to 0.2 Å inwards, and its 2 nearest Mg (at first 2.05 Å away) move about 0.05 Å outwards.", "No run was made at a negative charge, since the search stops where PBEsol shows no level of the defect's own for more electrons, so such a state isn't ruled out.", "HSE06 often makes so wide a gap too narrow, by a few tenths of an eV or, in the widest, by over 2 eV, so levels may lie further from one edge or both than is given, and one just inside the true gap may be missed."]}, "run_times": {"this_property": ["Our DFT code, r²SCAN single point (28 atoms, 36 k-points): 18 s on 4 vCPUs (AMD EPYC).", "Our DFT code, HSE06 single point (28 atoms, 32 k-points): 75 s on 16 vCPUs (AMD EPYC).", "Our DFT code, r²SCAN single point with band energies (28 atoms, 64 k-points, bands at 4 k-points): 19 s on 4 vCPUs (Intel Xeon).", "Our DFT code, r²SCAN DFPT Γ-point phonons, permittivity and Born charges with their ground state (28 atoms, 36 k-points, further k-points of its own for the field's response): 76 s on 16 vCPUs (AMD EPYC).", "pydefect, finite-size charge corrections, 9 runs: 2 s each on 4 vCPUs, summing to 18 s.", "Its runs, timed or not, include those on the perfect crystal, and the semilocal search for the defect's structures."]}}